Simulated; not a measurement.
{"formula": "Sr2NI", "space_group": "R-3m", "property": "Bader charges", "method": {"name": "r²SCAN+rVV10, with Bader's analysis of the density", "program": "our DFT code", "known_error": "In our tests on over 100 crystals, our DFT code's and VASP's mean charges of an element differed by 0.01 e in the median, and by about 0.3 e at most, in perchlorates, where our DFT code's match a calculation with all the electrons."}, "notes": ["A Bader charge is not an oxidation state: in a salt it's usually smaller, and in an alloy it also counts how the atoms share the space.", "Our own script averages the atoms' charges, and gives any maximum of the density on a bond between two like atoms of a non-metal or metalloid to those atoms.", "The values leave out spin–orbit coupling.", "The remaining notes are on the crystal's structure and ground state.", "The gap in r²SCAN+rVV10 is typically 20 to 30% too narrow, by our tests."], "values": {"mean_charges_e": {"Sr": 1.42, "N": -2.01, "I": -0.82}, "mean_basin_volumes_Å3": {"Sr": 19.5, "N": 23.8, "I": 43.5}}, "structure": {"cell": {"a": 3.994, "c": 23.087}, "sites": [["Sr", "6c", 0, 0, 0.2765], ["N", "3a", 0, 0, 0], ["I", "3b", 0, 0, 0.5]], "relaxed_in": "r²SCAN+rVV10", "starting_structure": "a measured one from the Crystallography Open Database"}, "ground_state": {"method": "r²SCAN+rVV10", "program": "our DFT code", "energy_above_hull_meV_per_atom": 0, "magnetic_order": "none"}, "run_times": {"this_property": ["Our DFT code, r²SCAN+rVV10 single point with Bader charges (4 atoms, 432 k-points): 9 s on 4 vCPUs (AMD EPYC)."]}}